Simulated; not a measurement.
{"material": "amorphous SiO₂/largely crystalline HfO₂ with an oxide layer of 75% Al and 25% Po", "family": "dipole layers between amorphous silica and largely crystalline hafnia", "design": {"dopant": "Po", "codopant": "Al", "share": 75}, "added_cations_1e14_per_cm2": {"Al": 5.44, "Po": 1.81}, "method": "Learned potentials made this structure. NEP89 quenched the two films, and PET-MAD relaxed them, and then, with every mass set to 25 u, melted the middle of the stack at 5000 K, held it at 3200 K for 4.5 ps, cooled it to 1400 K in 9 ps and then to 100 K, and relaxed it. r²SCAN at 500 eV (PAW, Γ point, dipole correction) then relaxed it for up to 12 steps, towards 0.12 eV/Å. Atoms tagged 0 stayed where the potentials put them, and those tagged 2 moved as one body. The undoped stacks' and crystalline oxides' values were calculated beforehand in the DFT code, with the same PAW files. A threshold shift is the vacuum step of a blank, which is the same stack with a layer of HfO₂, less this stack's.", "check_against_measurements": "This method missed its check: for six elements, differences between mean shifts were 0.32 V off, where 0.25 was allowed and predicting no change gives 0.44. That supports a large change's direction, and not its size. The other quantities are unchecked. Measured with Al alone, in other stacks: +40 mV for each 10¹⁴/cm² (Suarez-Segovia et al., IEEE Electron Device Letters), and +0.12 V for 0.56 nm of its oxide (Zheng et al., IEEE Transactions on Electron Devices, 2022). No measured shift was compared for Po.", "limits": "There is no silicon channel, gate metal or fixed charge, and the layer was put at the interface by hand. The potentials have no explicit long-range electrostatics. PET-MAD's energies favour large dipoles more than r²SCAN's do, so it probably exaggerates differences between layers. The slab's free faces can set its gap. The melt's height is fixed by an assumed volume for each oxide, which the added thickness mostly repeats.", "note": "This is one small glass. Its step scatters from glass to glass by 0.6 to 1.2 V, depending on the layer, so only the mean of many is a prediction. A state's shares are as the DFT code divides it among the atoms, and another division would give other shares.", "zero_of_the_shifts": "The blank only adds HfO₂ to HfO₂, which should shift nothing, yet its vacuum step lies 0.26 ± 0.05 V from that of the stack with no layer, for an unknown cause. So the zero of these shifts is unsure by about that much, and those from the blank were mostly more negative than the measured ones.", "threshold_shift_of_all_cells_V": {"mean": -0.368, "standard_error": 0.079, "cells": 126, "mean_from_the_stack_with_no_layer": -0.106}, "r2SCAN": {"vacuum_step_hafnia_less_silica_eV": -1.459, "slab_gap_eV": 3.959, "highest_filled_state_shares": {"O": 0.94, "Si": 0.0, "Hf": 0.03, "Al": 0.01, "Po": 0.01}, "lowest_empty_state_shares": {"O": 0.47, "Si": 0.01, "Hf": 0.11, "Al": 0.01, "Po": 0.4}, "threshold_shift_V": 0.483, "largest_force_left_eV_per_angstrom": 0.117, "dopants": {"Al": {"effective_coordination_number": 4.4, "oxygen_bond_angstrom": 1.81, "share_of_its_oxygens_on_Si": 0.24, "share_of_its_oxygens_on_Hf": 0.8}, "Po": {"effective_coordination_number": 3.82, "oxygen_bond_angstrom": 2.084, "share_of_its_oxygens_on_Si": 0.29, "share_of_its_oxygens_on_Hf": 0.57}}, "Si_O_Si_bridges": 43, "oxygens_on_one_Si": 10, "O_O_bonds": 0}, "structure_from_the_learned_potentials": {"cell_angstrom": [10.5, 10.5, 29.0], "elements": "O O O O O O Si O Si Si Si O O O O O Si Si Si O O O O O O Si Si Si O O O Si O O O O Si O O O O Si O O O O Si Si O O Si Si O O Si O O O O O Si Si Si Si O O O Si O O O Si O O Hf O O Hf O Hf O O O Hf O Hf O O O O Hf O Hf Hf Hf Hf O O O O O O Hf O O O Hf O Hf O O O O Hf O O Hf Hf O O O Hf O O Hf O Hf O O O Hf Hf O O O Hf Hf O O O O Hf O O O Al O Al O Po Al Al Al O O Po Al O O O O O O O O", "tags": "101110011011010001010010011000100001011110010000100011110011111001010101211122122221221112212111211211222111121122221212211221122111221221112221111111111111111111111", "positions_angstrom": [[8.052, 2.748, 9.902], [5.072, 6.774, 6.611], [5.187, 6.583, 10.229], [8.417, 4.362, 11.947], [2.514, 8.209, 11.578], [7.881, 7.636, 6.274], [1.552, 8.604, 6.616], [7.37, 8.173, 10.892], [4.26, 5.269, 9.941], [4.148, 9.952, 6.449], [10.336, 10.085, 12.418], [5.012, 3.853, 10.467], [2.979, 3.093, 6.518], [1.132, 1.364, 19.913], [3.766, 5.393, 8.341], [9.77, 1.144, 8.706], [4.413, 2.364, 6.75], [7.558, 9.796, 11.163], [8.202, 1.289, 9.109], [4.879, 4.016, 13.217], [1.189, 4.68, 8.1], [5.832, 3.13, 6.442], [0.85, 9.59, 9.871], [2.469, 7.542, 7.481], [9.342, 5.638, 5.553], [2.827, 8.607, 13.132], [2.774, 0.807, 11.914], [9.357, 4.074, 5.999], [6.7, 7.83, 8.465], [0.802, 9.751, 7.48], [0.936, 6.82, 9.958], [0.252, 5.694, 8.961], [4.373, 0.968, 5.901], [9.897, 6.681, 7.961], [2.63, 5.498, 6.018], [7.511, 5.602, 9.855], [3.447, 0.871, 8.903], [0.645, 10.195, 18.056], [0.018, 8.504, 11.971], [0.158, 6.169, 14.422], [3.153, 5.022, 11.189], [7.42, 2.819, 6.722], [1.883, 1.278, 8.72], [7.13, 10.314, 15.076], [0.444, 3.66, 5.912], [4.423, 2.023, 8.338], [1.805, 4.212, 6.643], [0.62, 0.262, 8.719], [9.029, 10.424, 11.51], [3.784, 10.035, 8.041], [9.432, 7.019, 6.42], [6.34, 7.835, 6.888], [7.832, 2.165, 13.31], [9.901, 4.68, 9.86], [6.725, 7.039, 9.89], [6.318, 2.676, 15.464], [8.34, 2.939, 5.313], [7.462, 1.465, 7.655], [3.786, 7.68, 14.048], [3.52, 0.51, 10.492], [8.392, 3.697, 13.386], [8.405, 4.3, 10.319], [4.048, 3.758, 11.847], [3.541, 6.37, 7.066], [8.438, 3.956, 7.398], [7.358, 0.076, 9.738], [2.795, 9.296, 5.744], [0.195, 4.747, 15.126], [5.598, 9.187, 6.324], [9.879, 10.349, 13.939], [0.24, 7.899, 5.877], [1.077, 8.224, 10.762], [7.739, 3.139, 21.668], [3.732, 1.483, 19.944], [2.538, 6.472, 19.485], [3.502, 2.98, 17.722], [7.739, 10.14, 21.669], [3.901, 1.385, 22.166], [9.784, 4.718, 16.518], [1.235, 6.634, 23.261], [7.783, 1.387, 23.626], [10.267, 6.636, 21.867], [10.266, 3.136, 21.869], [7.375, 3.483, 19.603], [2.53, 4.885, 23.637], [1.236, 3.134, 23.261], [6.726, 4.04, 17.567], [5.042, 5.311, 15.906], [8.88, 1.25, 20.038], [7.782, 4.886, 23.624], [6.49, 3.134, 23.255], [9.867, 8.524, 16.096], [9.153, 4.885, 22.153], [3.632, 6.87, 15.954], [4.802, 1.345, 18.108], [7.397, 10.188, 19.557], [0.089, 1.385, 23.682], [8.87, 4.961, 20.065], [4.653, 0.85, 15.999], [5.343, 1.384, 23.687], [9.196, 1.648, 16.417], [3.707, 8.368, 19.789], [1.236, 10.134, 23.262], [0.089, 4.886, 23.683], [2.489, 6.638, 21.68], [6.278, 6.993, 17.959], [10.11, 1.412, 18.454], [6.217, 5.11, 19.665], [2.103, 10.04, 19.565], [10.265, 10.134, 21.87], [9.182, 6.589, 18.228], [1.18, 8.135, 19.398], [5.014, 10.134, 21.874], [6.49, 6.633, 23.255], [2.53, 1.388, 23.638], [5.342, 8.383, 23.686], [8.162, 3.389, 16.322], [9.153, 1.385, 22.154], [1.077, 5.084, 19.12], [2.488, 3.139, 21.678], [7.74, 6.638, 21.668], [7.552, 6.753, 19.574], [7.509, 4.588, 14.472], [2.53, 8.387, 23.635], [3.902, 8.384, 22.164], [8.916, 8.516, 19.97], [10.031, 8.433, 18.219], [5.343, 4.884, 23.686], [7.782, 8.386, 23.623], [6.407, 8.411, 19.963], [8.974, 10.304, 15.651], [2.336, 3.097, 19.518], [0.088, 8.383, 23.683], [5.014, 3.134, 21.874], [8.978, 3.288, 18.327], [6.49, 10.133, 23.256], [9.153, 8.384, 22.153], [4.342, 8.424, 16.858], [1.907, 1.416, 15.685], [3.166, 0.061, 17.956], [5.014, 6.634, 21.872], [3.901, 4.884, 22.165], [2.488, 10.141, 21.679], [6.453, 1.725, 19.249], [1.754, 7.282, 16.419], [2.109, 2.913, 16.543], [3.406, 10.217, 13.028], [0.611, 7.674, 15.131], [3.207, 2.37, 12.174], [6.12, 1.08, 13.901], [9.93, 4.936, 18.443], [5.747, 4.241, 14.715], [5.507, 5.385, 17.784], [3.461, 4.762, 20.132], [0.984, 2.826, 17.907], [2.987, 10.228, 15.906], [5.164, 8.386, 18.527], [1.689, 4.242, 15.498], [3.808, 6.074, 17.969], [8.623, 10.047, 17.9], [1.155, 0.552, 12.057], [1.493, 8.754, 14.054], [5.761, 10.067, 18.32], [9.815, 3.646, 14.221], [6.503, 10.24, 12.287]]}, "structure_after_r2SCAN": {"cell_angstrom": [10.5, 10.5, 29.0], "elements": "O O O O O O Si O Si Si Si O O O O O Si Si Si O O O O O O Si Si Si O O O Si O O O O Si O O O O Si O O O O Si Si O O Si Si O O Si O O O O O Si Si Si Si O O O Si O O O Si O O Hf O O Hf O Hf O O O Hf O Hf O O O O Hf O Hf Hf Hf Hf O O O O O O Hf O O O Hf O Hf O O O O Hf O O Hf Hf O O O Hf O O Hf O Hf O O O Hf Hf O O O Hf Hf O O O O Hf O O O Al O Al O Po Al Al Al O O Po Al O O O O O O O O", "tags": "101110011011010001010010011000100001011110010000100011110011111001010101211122122221221112212111211211222111121122221212211221122111221221112221111111111111111111111", "positions_angstrom": [[8.035, 2.746, 9.88], [5.072, 6.774, 6.611], [5.189, 6.6, 10.232], [8.296, 4.414, 11.839], [2.569, 8.264, 11.448], [7.881, 7.636, 6.274], [1.552, 8.604, 6.616], [7.383, 8.154, 10.882], [4.265, 5.292, 9.93], [4.148, 9.952, 6.449], [10.372, 10.121, 12.31], [5.014, 3.874, 10.433], [2.979, 3.093, 6.518], [1.241, 1.551, 19.608], [3.766, 5.393, 8.341], [9.77, 1.144, 8.706], [4.413, 2.364, 6.75], [7.553, 9.785, 11.127], [8.202, 1.289, 9.109], [4.923, 3.968, 13.17], [1.189, 4.68, 8.1], [5.832, 3.13, 6.442], [0.834, 9.583, 9.847], [2.469, 7.542, 7.481], [9.342, 5.638, 5.553], [2.92, 8.658, 12.986], [2.785, 0.861, 11.856], [9.357, 4.074, 5.999], [6.7, 7.83, 8.465], [0.802, 9.751, 7.48], [0.951, 6.807, 9.951], [0.252, 5.694, 8.961], [4.373, 0.968, 5.901], [9.897, 6.681, 7.961], [2.63, 5.498, 6.018], [7.482, 5.597, 9.733], [3.447, 0.871, 8.903], [0.746, 10.38, 17.682], [0.059, 8.519, 11.94], [0.153, 6.331, 14.12], [3.17, 5.067, 11.189], [7.42, 2.819, 6.722], [1.883, 1.278, 8.72], [7.11, 10.386, 14.944], [0.444, 3.66, 5.912], [4.423, 2.023, 8.338], [1.805, 4.212, 6.643], [0.62, 0.262, 8.719], [9.038, 10.414, 11.434], [3.784, 10.035, 8.041], [9.432, 7.019, 6.42], [6.34, 7.835, 6.888], [7.905, 2.212, 13.366], [9.89, 4.68, 9.846], [6.724, 7.04, 9.874], [6.289, 2.728, 15.506], [8.34, 2.939, 5.313], [7.462, 1.465, 7.655], [3.888, 7.706, 13.83], [3.567, 0.522, 10.474], [8.408, 3.749, 13.259], [8.37, 4.312, 10.224], [4.057, 3.788, 11.813], [3.541, 6.37, 7.066], [8.438, 3.956, 7.398], [7.352, 0.065, 9.705], [2.795, 9.296, 5.744], [0.257, 4.924, 14.846], [5.598, 9.187, 6.324], [9.969, 10.452, 13.82], [0.24, 7.899, 5.877], [1.094, 8.224, 10.719], [7.8, 3.36, 21.336], [3.894, 1.766, 19.587], [2.556, 6.674, 19.187], [3.639, 3.218, 17.325], [7.799, 10.362, 21.336], [3.961, 1.607, 21.833], [9.88, 4.89, 16.25], [1.296, 6.856, 22.928], [7.843, 1.609, 23.293], [10.328, 6.858, 21.534], [10.327, 3.358, 21.536], [7.439, 3.728, 19.294], [2.59, 5.106, 23.304], [1.296, 3.356, 22.929], [6.951, 4.425, 17.277], [5.052, 5.46, 15.715], [8.96, 1.43, 19.715], [7.843, 5.108, 23.291], [6.55, 3.355, 22.923], [9.893, 8.65, 15.85], [9.213, 5.107, 21.82], [3.623, 7.001, 15.757], [4.944, 1.585, 17.633], [7.448, 10.412, 19.23], [0.15, 1.606, 23.349], [8.913, 5.191, 19.73], [4.623, 0.879, 15.587], [5.404, 1.605, 23.354], [9.303, 1.766, 16.181], [3.759, 8.624, 19.464], [1.296, 10.355, 22.929], [0.149, 5.108, 23.35], [2.55, 6.86, 21.347], [6.324, 7.244, 17.633], [10.242, 1.621, 18.172], [6.236, 5.333, 19.367], [2.204, 10.233, 19.243], [10.326, 10.356, 21.537], [9.226, 6.798, 17.909], [1.237, 8.366, 19.143], [5.074, 10.356, 21.541], [6.55, 6.855, 22.922], [2.591, 1.61, 23.305], [5.403, 8.605, 23.354], [8.278, 3.51, 16.093], [9.213, 1.607, 21.821], [1.119, 5.319, 18.794], [2.548, 3.361, 21.346], [7.801, 6.86, 21.336], [7.593, 6.994, 19.245], [7.516, 4.621, 14.353], [2.591, 8.609, 23.302], [3.962, 8.606, 21.831], [8.966, 8.71, 19.668], [10.109, 8.606, 17.951], [5.403, 5.106, 23.354], [7.842, 8.608, 23.29], [6.449, 8.646, 19.641], [8.963, 10.421, 15.477], [2.496, 3.271, 19.187], [0.149, 8.605, 23.351], [5.074, 3.356, 21.541], [9.103, 3.462, 18.062], [6.55, 10.355, 22.923], [9.214, 8.606, 21.82], [4.258, 8.626, 16.587], [2.016, 1.689, 15.277], [3.224, 0.39, 17.654], [5.075, 6.855, 21.539], [3.961, 5.106, 21.832], [2.548, 10.362, 21.346], [6.594, 1.973, 18.77], [1.722, 7.352, 16.245], [2.212, 3.143, 16.202], [3.447, 10.286, 12.956], [0.618, 7.776, 14.928], [3.189, 2.422, 12.105], [6.103, 1.143, 13.803], [9.979, 5.158, 18.137], [5.767, 4.28, 14.666], [5.588, 5.618, 17.533], [3.508, 4.967, 19.809], [1.131, 3.005, 17.587], [2.851, 10.421, 15.681], [5.199, 8.615, 18.196], [1.78, 4.487, 15.179], [3.89, 6.295, 17.736], [8.684, 10.174, 17.62], [1.178, 0.595, 11.938], [1.601, 8.823, 13.921], [5.813, 10.287, 17.971], [9.872, 3.786, 14.0], [6.506, 10.26, 12.238]]}, "run_times": ["melt and quench of 2 cells with the learned potential PET-MAD, 64 runs (165 atoms): 3,810 to 7,407 s each on 4 vCPUs (AMD EPYC).", "r²SCAN relaxation, 127 runs (165 atoms): 298 to 1,766 s each on 16 vCPUs (AMD EPYC, Intel Xeon).", "HSE06 single point, 4 runs (165 atoms): 636 to 881 s each on 16 vCPUs (AMD EPYC, Intel Xeon)."]}